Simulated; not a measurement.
{"formula": "Y2Mn3FeGe4", "space_group": "P-4m2", "property": "relaxed structure and formation energy", "method": {"name": "r²SCAN", "program": "dft", "known_error": "On magnetic metals in our tests, it missed measured formation enthalpies by 0.08 eV per atom and volumes by 2% on average. Its competing phases and elements may have used one too. Put on one zero, their energies agreed within 0.13 meV per atom in nine of ten, but about one magnetic run in fifty ended in another state."}, "notes": ["A learned potential took the relaxation's first steps, and DFT finished it. No distortion of lower symmetry was looked for, except any that an order of spins or orbitals brings, so the crystal may be unstable against one.", "The hull is built from a list of measured and predicted phases of these elements, in the same method. Most of those were relaxed by a learned potential and then loosely by DFT, which in a few left the potential's cell as it was.", "In our tests the cohesive energies of 22 transition metals missed by 0.4 eV per atom on average, and a compound carries its elements' errors in proportion.", "The states at the Fermi level are averaged over about 0.1 eV.", "A label such as Mn1 counts that element's sites, in the structure's order.", "Our list of phases has no other structure of this formula, so none was compared.", "r²SCAN puts the magnetic metals Cr, Fe and Co too low in energy beside many of their compounds, so one that has been made can seem unstable, most of all where that element is among its competing phases. In our tests, the formation energies of CoSb, Co₂P, Zr₂Co, HfCo₂, FeGe, FeSi and Cr₃Si lay about 0.1 to 0.2 eV per atom above measured ones, but those of Pt's alloys with Cr or Fe (CrPt₃, FePt, FePt₃ and Fe₃Pt) lay about as far below.", "r²SCAN can give a metal moments that are too large, or that the real one lacks, and can choose the wrong order."], "values": {"formation_energy_eV_per_atom": -0.557, "energy_above_hull_meV_per_atom": 2, "cohesive_energy_eV_per_atom": 4.37, "band_gap_eV": 0.0, "states_at_fermi_level_per_eV_per_atom": 0.48, "unenhanced_sommerfeld_coefficient_mJ_per_K2_per_mol_of_atoms": 1.12, "density_g_per_cm3": 6.48, "volume_Å3_per_atom": 17.65, "magnetic_order": "ferrimagnetic", "kind_of_order_is_decided_in_this_method": true, "net_moment_μB_per_formula_unit": 5.67, "dimensions_of_bonding": 3, "is_polar": false, "nearest_neighbours_Å": {"Fe–Ge": 2.47, "Mn–Ge": 2.47, "Ge–Ge": 2.51, "Y–Ge": 3.11}, "neighbours": {"Y": "8 Ge (4 at 3.11 and 4 at 3.12 Å), 6 Mn (2 at 3.34 and 4 at 3.43 Å) and 2 Fe at 3.34 Å", "Mn1 and Mn2": "4 Ge at 2.52 Å, 4 Mn at 2.85 Å and 4 Y at 3.43 Å", "Mn3": "4 Ge at 2.47 Å, 4 Fe at 2.85 Å and 4 Y at 3.34 Å", "Fe": "4 Ge at 2.47 Å, 4 Mn at 2.85 Å and 4 Y at 3.34 Å", "Ge1": "2 Mn at 2.47 Å, 2 Fe at 2.47 Å, 1 Ge at 2.51 Å and 4 Y at 3.11 Å", "Ge2": "1 Ge at 2.51 Å, 4 Mn at 2.52 Å and 4 Y at 3.12 Å"}, "lowest_mixture_of_other_formulas": [{"formula": "YMn2Ge2", "space_group": "I4/mmm", "share_of_atoms": 0.75, "formation_energy_eV_per_atom": -0.588, "structure_is_from": "the Materials Project"}, {"formula": "YFe2Ge2", "space_group": "I4/mmm", "share_of_atoms": 0.25, "formation_energy_eV_per_atom": -0.473, "structure_is_from": "the Materials Project"}], "energy_above_that_mixture_meV_per_atom": 2}, "structure": {"cell": {"a": 4.03, "c": 10.865}, "sites": [["Y", "2g", 0, 0.5, 0.2551], ["Mn", "1a", 0, 0, 0], ["Mn", "1b", 0.5, 0.5, 0], ["Mn", "1c", 0.5, 0.5, 0.5], ["Fe", "1d", 0, 0, 0.5], ["Ge", "2g", 0, 0.5, 0.6309], ["Ge", "2g", 0, 0.5, 0.8615]], "relaxed_in": "r²SCAN", "before_relaxation": {"source": "a guess, made by putting other elements into another crystal's structure, and relaxing or resizing it with learned potentials", "space_group": "P-4m2", "cell": {"a": 3.947, "c": 10.953}, "sites": [["Y", "2g", 0, 0.5, 0.2506], ["Mn", "1a", 0, 0, 0], ["Mn", "1b", 0.5, 0.5, 0], ["Mn", "1c", 0.5, 0.5, 0.5], ["Fe", "1d", 0, 0, 0.5], ["Ge", "2g", 0, 0.5, 0.6344], ["Ge", "2g", 0, 0.5, 0.8646]]}}, "notes_on_the_results": {"notes": ["The formation energy is relative to hcp Y (ferromagnetic in r²SCAN, unlike the real metal; the moments lower that metal by about 40 meV per Y atom), antiferromagnetic δ-Mn (lower in r²SCAN than its usual form), ferromagnetic bcc Fe and diamond Ge.", "The relaxed crystal is itself among the listed phases, one built by analogy with a form of Nd₂Mn₃FeGe₄."]}, "run_times": {"relaxation_and_ground_state": ["The learned potential PET-OMat, first guess at the structure, which DFT may not use (10 atoms): 10 s on 4 vCPUs (AMD EPYC).", "r²SCAN single point, 11 runs (10 atoms, spin-polarised): from 19 s (64 k-points) to 79 s (486 k-points) on 4 vCPUs (AMD EPYC), summing to 7.0 min.", "r²SCAN single point, 17 runs (20 atoms, 128 k-points, spin-polarised, light settings): 29 to 51 s each on 16 vCPUs (AMD EPYC), summing to 11 min.", "r²SCAN relaxation, 4 runs (spin-polarised): from 17 s (10 atoms, 256 k-points, 6 steps) to 65 s (20 atoms, 128 k-points, 6 steps) on 16 vCPUs (AMD EPYC), summing to 2.5 min.", "r²SCAN single point with band energies (10 atoms, 486 k-points, bands at 126 k-points, spin-polarised): 33 s on 16 vCPUs (AMD EPYC).", "Together these used 4.1 vCPU-hours."]}}